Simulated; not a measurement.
{"formula": "La3MgAlS7", "space_group": "P6_3", "property": "point defect", "of": {"defect": "Mg on Al's site"}, "method": {"name": "DD-RSH-CAM supercell at one k-point, with the atoms held where r²SCAN left them after a search in PBEsol, and corrected for its size", "program": "VASP 6.6.1, with our DFT code for the band gap and the permittivities, and pydefect 0.10.1 for the correction"}, "notes": ["Charges from +3 to −1 were calculated, in a supercell of 48 atoms whose images lie 10.3 Å apart. There, at one mean-value k-point, away from Γ, VASP relaxed 15 defect structures with PBEsol, and then, with r²SCAN, the best at each charge that the defect held. A relaxation stops, often at its first step in the second functional, once it is predicted to gain under 4 meV more in the first or 8 meV in the second, and that gain is counted. One that runs out of steps may have up to 50 meV left. The size correction (after Kumagai and Oba) uses a static permittivity of 15.4 to 20.0 by axis.", "This Mg has no valence electron left to give once the defect's charge is −1, so at +1 the further holes are on the host's atoms. Only the nearest neighbours are listed, so longer bonds may be left out.", "The remaining notes are on the crystal's structure and ground state.", "The gap in r²SCAN is typically 20 to 30% too narrow, by our tests."], "caution": "Some of these results are doubtful; see the notes after them.", "values": {"host_band_gap_eV": 3.75, "stable_charges": [1, -1], "transition_levels": [{"charges": "+1/-1", "above_valence_band_eV": 0.87, "below_conduction_band_eV": 2.88}]}, "structure": {"cell": {"a": 10.251, "c": 6.116}, "sites": [["La", "6c", 0.1396, 0.376, 0], ["Mg", "2a", 0, 0, 0.2909], ["Al", "2b", "1/3", "2/3", 0.4201], ["S", "2b", "1/3", "2/3", 0.7834], ["S", "6c", 0.0886, 0.234, 0.5473], ["S", "6c", 0.1031, 0.5833, 0.2743]], "relaxed_in": "r²SCAN", "starting_structure": "a calculated one from the Materials Project"}, "ground_state": {"method": "r²SCAN", "program": "our DFT code", "energy_above_hull_meV_per_atom": 0, "magnetic_order": "none"}, "notes_on_the_results": {"notes": ["VASP then ran DD-RSH-CAM on three of the defect's structures and on the perfect cell, with the atoms held. Those are the states that were stable in r²SCAN or might become so, and the hybrid hasn't tested any other charge. The valence-band top is the perfect cell's highest level, moved by r²SCAN's step from its k-point to the true top, and the gap of 3.7 eV is DD-RSH-CAM's by our DFT code. DD-RSH-CAM's share of exact exchange falls from 100% at short range to 17% at long range, which is the inverse of the crystal's electronic permittivity, and is half way between at 0.4 Å.", "As the Fermi level rises through the gap, the defect's charge goes from +1 to −1. (+1/−1) lies 0.87 eV above the valence-band top and 2.88 eV below the conduction-band bottom. It takes more than one electron at once (negative U), and there the charge 0 lies 0.38 eV higher.", "Counting from the valence-band top, the study from r²SCAN's energies, in HSE06's gap of 3.4 eV, has (+1/−1) at 0.51 eV. That puts (+1/−1) 2.86 eV below HSE06's conduction-band bottom.", "At a charge of −1, it has 4 S at 2.34 to 2.42 Å, where Al had 4 S at 2.22 to 2.25 Å. At a charge of +1, it has 4 S at 2.36 to 2.55 Å, where Al had 4 S at 2.22 to 2.25 Å (of which 1 S is now 3.20 Å away), and lies 1.2 Å off the site, and one S atom has moved 1.2 Å off its site, and two S have formed a bond of 2.09 Å.", "Much of the conduction-band bottom lies on La, whose 4f levels r²SCAN misplaces, so the defect's levels are less sure than usual."], "on_the_method": {"known_error": "This sort of defect wasn't checked systematically, but donors' levels deeper than 0.1 eV were 0.4 eV from measured ones on average, and anion vacancies' 0.2 eV."}}, "run_times": {"this_property": ["Our DFT code, r²SCAN DFPT permittivity and Born charges with their ground state (24 atoms, 36 k-points, further k-points of its own for the field's response): 21 s on 16 vCPUs (AMD EPYC).", "Our DFT code, RPA@r²SCAN dielectric matrix at one q-point with its ground state (24 atoms, 2 k-points, 2,322 empty bands, 100 eV screening cutoff): 2.9 min on 16 vCPUs (Intel Xeon).", "Our DFT code, DD-RSH-CAM single point (24 atoms, 36 k-points): 3.2 min on 32 vCPUs (Intel Xeon).", "Our DFT code, DD-RSH-CAM's screened stand-in single point with band energies (24 atoms, 36 k-points, bands at 1 k-point): 2.7 min on 32 vCPUs (Intel Xeon).", "Our DFT code, r²SCAN single point (24 atoms, 36 k-points): 25 s on 4 vCPUs (Intel Xeon).", "Our DFT code, HSE06 single point with band energies (24 atoms, 36 k-points, bands at 1 k-point): 2.5 min on 32 vCPUs (Intel Xeon).", "Our DFT code, r²SCAN single point with band energies (24 atoms, 45 k-points, bands at 4 k-points): 27 s on 4 vCPUs (Intel Xeon).", "Our DFT code, r²SCAN DFPT Γ-point phonons, permittivity and Born charges with their ground state (24 atoms, 36 k-points, further k-points of its own for the field's response): 2.2 min on 16 vCPUs (AMD EPYC).", "pydefect, finite-size charge corrections, 22 runs: 1 to 3 s each on 4 vCPUs, summing to 47 s.", "Its runs, timed or not, include those on the perfect crystal, and the semilocal search for the defect's structures."]}}